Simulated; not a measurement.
{"formula": "Nb2Ru3Al", "space_group": "Cmmm", "property": "Bader charges", "method": {"name": "r²SCAN, with Bader's analysis of the density", "program": "our DFT code", "known_error": "In our tests on over 100 crystals, our DFT code's and VASP's mean charges of an element differed by 0.01 e in the median, and by about 0.3 e at most, in perchlorates, where our DFT code's match a calculation with all the electrons."}, "notes": ["Sites are numbered by element in the order of the structure's list, and are given only where an element's atoms differ by 0.05 e or more.", "A Bader charge is not an oxidation state: in a salt it's usually smaller, and in an alloy it also counts how the atoms share the space.", "Our own script averages the atoms' charges, and gives any maximum of the density on a bond between two like atoms of a non-metal or metalloid to those atoms.", "Electrons between the atoms, as in an electride, count as an atom's unless the density has a maximum there."], "structure": {"cell": {"a": 4.365, "b": 13.218, "c": 3.11}, "sites": [["Nb", "4i", 0, 0.3364, 0], ["Ru", "2c", 0.5, 0, 0.5], ["Ru", "4j", 0, 0.1635, 0.5], ["Al", "2a", 0, 0, 0]], "relaxed_in": "r²SCAN", "starting_structure": "a calculated one from the Alexandria database"}, "values": {"mean_charges_e": {"Nb": 1.22, "Ru": -1.43, "Al": 1.85}, "charges_of_unlike_sites_e": {"Ru1": -1.56, "Ru2": -1.37}, "mean_basin_volumes_Å3": {"Nb": 12.7, "Ru": 19.4, "Al": 6.1}}, "ground_state": {"method": "r²SCAN", "program": "our DFT code", "energy_above_hull_meV_per_atom": 86, "magnetic_order": "none"}, "run_times": {"this_property": ["Our DFT code, r²SCAN single point with Bader charges (6 atoms, 972 k-points): 25 s on 4 vCPUs (Intel Xeon)."]}}